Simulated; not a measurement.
{"formula": "Ca2RhPtZn", "space_group": "Imm2", "property": "surface energy and work function", "of": {"face": "(0 1 0)", "termination": "Ca, with RhPtZn at 1.74 Å beneath it as cut"}, "method": {"name": "r²SCAN on a slab", "program": "dft", "known_error": "In our r²SCAN tests, work functions were 0.2 eV too low on average and up to 0.7 (37 faces of 16 crystals), and five elements' mean surface energies within 21% of measurement; compounds' are untested."}, "notes": ["The surface stress is rough: in our test on one face of a metal, it went from 0.8 to 1.9 N/m with the mesh and the thickness.", "The cut breaks 16.9 Ca–Ca (3.63 Å), 16.9 Ca–Zn (3.31 Å), 8.5 Ca–Pt (3.00 Å) and 8.5 Ca–Rh (2.99 Å) bonds per nm², for the two new faces together.", "The slab is bare and stoichiometric. A learned potential (PET-OMat) chose its cut and starting positions, from which r²SCAN relaxed it. A reconstruction may have been missed, and no other thickness was tried.", "The values leave out spin–orbit coupling."], "values": {"surface_energy_J_per_m2": 0.91, "work_function_eV": 2.22, "tensile_surface_stress_averaged_over_directions_N_per_m": 1.6, "outer_atoms_move_out_from_slab_middle_A": {"Ca": -0.16}}, "structure": {"cell": {"a": 4.125, "b": 8.666, "c": 5.723}, "sites": [["Ca", "4d", 0, 0.2987, 0], ["Rh", "2a", 0, 0, 0.2629], ["Pt", "2a", 0, 0, 0.7347], ["Zn", "2b", 0, 0.5, 0.5088]], "relaxed_in": "r²SCAN", "starting_structure": "a calculated one from the Open Quantum Materials Database", "slab": {"atoms": 20, "thickness_A": 17.3, "surface_cell": {"a": 4.12, "b": 5.72, "gamma": 90.0}}}, "ground_state": {"method": "r²SCAN", "program": "dft", "energy_above_hull_meV_per_atom": 0, "magnetic_order": "none"}, "run_times": {"this_property": ["The learned potential PET-OMat, first guess at the structure, which DFT may not use (5 atoms): 8 s on 4 vCPUs (AMD EPYC).", "The learned potential PET-OMat, screening and relaxations of candidate slabs, 3 runs (at most 112 atoms): from 25 s (1 face) to 2.7 min (12 faces) on 16 vCPUs (AMD EPYC), summing to 4.0 min.", "r²SCAN relaxation in a fixed cell, 5 runs (cell with vacuum, 4 steps): from 30 s (20 atoms, 63 k-points) to 2.2 min (30 atoms, 36 k-points) on 16 vCPUs (Intel Xeon), summing to 5.9 min.", "r²SCAN single point, 8 runs: from 21 s (5 atoms, 14×14×14 k-mesh) to 3.3 min (40 atoms, 60 k-points, cell with vacuum) on 16 vCPUs (Intel Xeon), summing to 12 min.", "r²SCAN single point, 2 runs (5 atoms): 66 s (1,800 k-points) and 1.9 min (2,100 k-points) on 4 vCPUs (Intel Xeon).", "Together these used 6.0 vCPU-hours.", "These runs were for 5 cuts of its faces together."]}}